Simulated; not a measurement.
{"formula": "Y3RhIr2Zn3", "space_group": "P-62m", "property": "plasma frequency and Fermi velocity", "method": {"name": "r²SCAN", "program": "The DFT code and BoltzTraP2 26.3.1", "known_error": "In our tests on 28 metals, its plasma frequencies missed the measured ones by 13% in the median and were mostly too high, most of all in the magnets Fe and FeSn, at 1.7 and 2.6 times the measured."}, "notes": ["BoltzTraP2 interpolated the bands from 126 irreducible k-points. The sums over the Fermi surface are at 300 K, without spin–orbit coupling. The plasma frequency is Drude's, unscreened. All electrons are taken to have one mean free path λ, which isn't calculated. Correlations that make electrons heavier are left out."], "structure": {"cell": {"a": 7.076, "c": 3.905}, "sites": [["Y", "3f", 0.4075, 0, 0], ["Rh", "1a", 0, 0, 0], ["Ir", "2d", "1/3", "2/3", 0.5], ["Zn", "3g", 0.7548, 0, 0.5]], "relaxed_in": "r²SCAN", "starting_structure": "a calculated one from the Open Quantum Materials Database"}, "values": {"plasma_frequency_eV": 3.76, "rms_fermi_velocity_1e5_m_per_s": 5.0, "resistivity_times_mean_free_path_1e-16_ohm_m2": 18.6, "lowest_plasma_frequency_eV": 3.68, "highest_plasma_frequency_eV": 3.93, "resistivity_times_mean_free_path_along_best_axis_1e-16_ohm_m2": 15.0, "resistivity_times_mean_free_path_along_worst_axis_1e-16_ohm_m2": 21.0}, "ground_state": {"method": "r²SCAN", "program": "dft", "energy_above_hull_meV_per_atom": 7, "magnetic_order": "none"}, "notes_on_the_results": {"notes": ["The plasma frequency is 3.68 eV in the ab plane and 3.93 along c, with a root mean square of 3.76. On their own k-mesh, these sums have 0.41 states per eV and atom at the Fermi level.", "The resistivity times λ is 21.0 × 10⁻¹⁶ Ω m² in the ab plane and 15.0 along c, with a harmonic mean of 18.6."]}, "run_times": {"this_property": ["r²SCAN single point with band energies (9 atoms, 360 k-points, bands at 56 k-points): 20 s on 4 vCPUs (AMD EPYC).", "r²SCAN single point with band energies, 2 runs (9 atoms, 360 k-points): 11 s (bands at 126 k-points) and 18 s (bands at 320 k-points) on 16 vCPUs (AMD EPYC).", "BoltzTraP2, band interpolation and Boltzmann transport, 2 runs (9 atoms, 6 bands): 5 s (56 irreducible k-points) and 5 s (126 irreducible k-points) on 4 vCPUs (AMD EPYC).", "Together these used 9.7 vCPU-minutes."]}}